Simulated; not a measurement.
{"formula": "Fe3Si", "space_group": "Fm-3m", "property": "the elastic constants, and the bulk, shear and Young's moduli", "method": {"name": "small strains, starting from the crystal as relaxed in LAK", "program": "VASP 6.6.1", "run_in": "LAK", "as_run": ["VASP strained the relaxed crystal, in LAK."], "in_general": "The cell is strained slightly along each independent direction, its atoms are relaxed, and the elastic constants are read from the stresses, in the ground state's own method and magnetic order. The moduli are Hill's means for a dense polycrystal at 0 K. They say how a perfect crystal gives at first, and nothing of when it yields or breaks. Our DFT code, VASP or ABINIT gives the forces and stresses, and our own scripts fit the constants to them. Outside our DFT code they also relax the atoms, and they correct VASP's stress for its cutoff."}, "notes": ["VASP strained the relaxed crystal, in LAK."], "caution": "Some of these results are doubtful; see the notes after them.", "values": {"bulk_modulus_in_GPa": null, "shear_modulus_in_GPa": null, "Young's_modulus_in_GPa": null}, "structure": {"cell": {"a": 5.761}, "sites": [["Fe", "4a", 0, 0, 0], ["Fe", "8c", 0.25, 0.25, 0.25], ["Si", "4b", 0.5, 0.5, 0.5]], "relaxed_in": "LAK", "starting_structure": "a measured one from the Crystallography Open Database"}, "notes_on_the_results": {"notes": ["Stiffness: no reliable result. A strained cell lies 2.1 meV per atom lower than it would if its stress were linear in the strain, so the stresses give no reliable elastic constants. That can happen where a strain lets an open shell's orbitals or spins settle into another state, or where the crystal is near an instability.", "A linear fit to the stresses all the same gives, in GPa, C₁₁ = 59.3, C₁₂ = 175, C₄₄ = 75.0 (atoms relaxed under strains of about 2%). By those the crystal would be mechanically unstable. These numbers may be far off, and don't count as results."]}, "run_times": {"this_calculation": ["The learned potential PET-OMat, finite-difference Hessian to precondition DFT's relaxation, 3 runs (4 atoms): 1 to 8 s each on 4 vCPUs (AMD EPYC), summing to 16 s.", "VASP, LAK relaxation in a fixed cell for the elastic constants, 2 runs (4 atoms, 18×18×18 k-mesh, spin-polarised): 16 min (3 steps) and 17 min (2 steps) on 32 vCPUs.", "VASP, LAK relaxation in a fixed cell for the elastic constants (4 atoms, 18×18×18 k-mesh, spin-polarised, 1 step): 4.0 min on 16 vCPUs (Intel Xeon).", "Together these used 18 vCPU-hours."]}}